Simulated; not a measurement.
{"formula": "TiP2Se6", "space_group": "R3", "property": "Raman spectrum", "method": {"name": "harmonic modes at Γ, from force constants by displacements in r²SCAN+rVV10, and Born charges and Raman tensors by perturbation theory in r²SCAN, with Placzek's formula for a powder's areas at 532 nm and 300 K, off resonance", "program": "The DFT code, with our own scripts for the modes, their symmetries and their areas", "known_error": "In our tests on 40 insulators, half of 110 measured Raman lines were met within 1.4%, and nine in ten within 7%; the line of largest area was the one that is measured strongest in 8 of 10 crystals (whose spectra we took from memory), and no efficiency was set against a measured one."}, "notes": ["Strongest means of largest area. Widths aren't calculated, and a narrow line may stand taller.", "Only a few kinds of bond are examined in naming a mode's motion, so it may also stretch others.", "Polar modes are given at their transverse frequencies, with only the Raman area that is scattered within about 15 cm⁻¹ of those. Their longitudinal and oblique waves scatter at other frequencies, and are left out of the lines, the total and the shares.", "Stability away from Γ wasn't calculated.", "The remaining notes are on the crystal's structure and ground state.", "The gap in r²SCAN+rVV10 is typically 20 to 30% too narrow, by our tests."], "caution": "Some of these results are doubtful; see the notes after them.", "structure": {"cell": {"a": 6.348, "c": 19.896}, "sites": [["Ti", "3a", 0, 0, 0], ["P", "3a", 0, 0, 0.2775], ["P", "3a", 0, 0, 0.3873], ["Se", "9b", 0.0178, 0.3722, 0.7506], ["Se", "9b", 0.0202, 0.6453, 0.5817]], "relaxed_in": "r²SCAN+rVV10", "starting_structure": "a calculated one from the Alexandria database"}, "values": {"lines_allowed_by_symmetry": 16, "strongest_line_cm-1": 171, "strongest_line_percent_of_area": 27, "strongest_line_efficiency_1e-9_per_cm_per_sr": 5500, "total_efficiency_1e-9_per_cm_per_sr": 20000, "lines": [{"frequency_cm-1": 69, "symmetry": "E", "area_percent_of_strongest": 1, "kinetic_energy_and_motion": "Se 98%; bends P₂Se₆ groups"}, {"frequency_cm-1": 78, "symmetry": "A", "area_percent_of_strongest": "<1", "kinetic_energy_and_motion": "Se 94%; turns P₂Se₆ groups"}, {"frequency_cm-1": 86, "symmetry": "A", "area_percent_of_strongest": 36, "kinetic_energy_and_motion": "Se 100%; bends P₂Se₆ groups"}, {"frequency_cm-1": 107, "symmetry": "E", "area_percent_of_strongest": 4, "kinetic_energy_and_motion": "Se 94%; bends P₂Se₆ groups"}, {"frequency_cm-1": 127, "symmetry": "E", "area_percent_of_strongest": 32, "kinetic_energy_and_motion": "Se 92%; bends P₂Se₆ groups"}, {"frequency_cm-1": 139, "symmetry": "A", "area_percent_of_strongest": "<1", "kinetic_energy_and_motion": "Se 52%, P 34%; bends P₂Se₆ groups"}, {"frequency_cm-1": 147, "symmetry": "E", "area_percent_of_strongest": 30, "kinetic_energy_and_motion": "Se 84%; bends P₂Se₆ groups"}, {"frequency_cm-1": 164, "symmetry": "E", "area_percent_of_strongest": 9, "kinetic_energy_and_motion": "Se 96%; bends P₂Se₆ groups"}, {"frequency_cm-1": 171, "symmetry": "A", "area_percent_of_strongest": 100, "kinetic_energy_and_motion": "Se 99%; bends P₂Se₆ groups"}, {"frequency_cm-1": 216, "symmetry": "A", "area_percent_of_strongest": 76, "kinetic_energy_and_motion": "Se 99%; stretches P–Se symmetrically"}, {"frequency_cm-1": 246, "symmetry": "E", "area_percent_of_strongest": 60, "kinetic_energy_and_motion": "Ti 78%, Se 21%; stretches Ti–Se"}, {"frequency_cm-1": 260, "symmetry": "A", "area_percent_of_strongest": 10, "kinetic_energy_and_motion": "Se 50%, Ti 28%, P 22%; stretches P–Se symmetrically"}, {"frequency_cm-1": 336, "symmetry": "A", "area_percent_of_strongest": "<1", "kinetic_energy_and_motion": "Ti 43%, P 34%, Se 23%; stretches Ti–Se"}, {"frequency_cm-1": 430, "symmetry": "E", "area_percent_of_strongest": 8, "kinetic_energy_and_motion": "P 82%, Se 18%; stretches P–Se antisymmetrically"}, {"frequency_cm-1": 435, "symmetry": "E", "area_percent_of_strongest": 4, "kinetic_energy_and_motion": "P 82%, Se 16%; stretches P–Se antisymmetrically"}, {"frequency_cm-1": 514, "symmetry": "A", "area_percent_of_strongest": "<1", "kinetic_energy_and_motion": "P 98%; stretches P–P"}], "optical_modes_by_where_symmetry_allows_them": {"Raman and infrared": "8A + 8E"}, "mean_electronic_permittivity": 8.97}, "ground_state": {"method": "r²SCAN+rVV10", "program": "dft", "energy_above_hull_meV_per_atom": 0, "magnetic_order": "none"}, "notes_on_the_results": {"notes": ["The line at 216 cm⁻¹ is 76% as strong as the strongest, so the calculation's error could make them change places.", "In the vibration at 171 cm⁻¹, with the largest move of an atom taken as 0.1 Å, the first-order changes of length include +0.05 Å for P–P (2.19 Å long), +0.02 Å for P–Se (2.20 Å long) and +0.08 to +0.09 Å for Ti–Se (2.56 Å long).", "For the three strongest lines, the sites with at least 15% of the kinetic energy are: Se2 (50%) and Se1 (49%) in the A line at 171 cm⁻¹; Se2 (50%) and Se1 (48%) in the A line at 216 cm⁻¹; Ti (78%) in the E line at 246 cm⁻¹. An element's sites are numbered in the structure's order.", "With a least direct gap of only 1.40 eV in r²SCAN+rVV10, the Raman strengths are rough, and in our test a gap of 1.2 eV gave ZnO the wrong strongest line. They grow fast as a gap narrows, so any error in the gap shows in them, and a laser of 2.33 eV that is near the real gap, or above it, gives other strengths, by resonance."]}, "run_times": {"this_property": ["r²SCAN+rVV10 finite-difference Γ-point phonons with their ground state (9 atoms, 100 k-points): 85 s on 16 vCPUs (AMD EPYC).", "r²SCAN DFPT permittivity and Born charges with their ground state (9 atoms, 100 k-points, further k-points of its own for the field's response): 24 s on 16 vCPUs (AMD EPYC).", "r²SCAN DFPT Raman tensors and χ⁽²⁾ with their ground state (9 atoms, 4×4×4 k-mesh, further k-points of its own for the field's response): 90 s on 16 vCPUs (AMD EPYC).", "Together these used 53 vCPU-minutes."]}}